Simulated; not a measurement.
{"film": "amorphous In–Ga–Zn oxide (In:Ga:Zn = 4:1:1)", "defect": "an oxygen vacancy", "series": "Oxygen vacancies in amorphous In–Ga–Zn oxide (In:Ga:Zn = 4:1:1), from site to site", "method": "Plane-wave PAW DFT in our DFT code, at the one k-point (¼, ¼, ¼) and at the film's own fixed lattice. r²SCAN found the structures, with the middle of a smooth cutoff at 330 eV in the searches and then at 540 eV. HSE06, DD-PBE0 and HISS are single points at those structures, at 510 eV. DD-PBE0 has 1/ε∞ = 0.257 of exact exchange, by the film's calculated ε∞, and HISS is a double range-separated hybrid. An even number of electrons was relaxed without spin, and then tested for a lower magnetic state in r²SCAN, but in the hybrids only at saddles with a narrow gap. \"HSE06, relaxed\" is no single point, but has each structure converged again in HSE06. At each charge DFT relaxed starting structures about the site, and for a full shell that stayed there a learned potential proposed more. The lowest form at the site was taken, which needn't be the lowest in the cell. Where hops were searched, it then settled, step by step, into any lower minimum that it reaches with its electrons kept, either over less than 0.2 eV or, if that minimum is no hop away, by a way no higher than its lowest hop. Values are for the settled form unless they say otherwise. A vacancy lies at that O site of the perfect film which is left over when all O are matched to those by the least movement, so it can move while trapped electrons stay on some of the same metals. An ionised one often settles at another site, and its main level then includes that move. Annealing, which wasn't done, would let an ionised one find lower sites and the glass close up further about it, and so raise its levels. A formation energy has the Fermi level at the conduction edge, counts O from ½O₂ and H from ½H₂ at rest, and has Kumagai and Oba's correction for a charge's images. A level (q/q′) is the Fermi level at which those charges tie. Levels are counted from the same method's conduction edge in the perfect cell, with its atoms at rest, so a negative one is in the gap and a positive one in the band. That edge is at Γ, from a 2×2×2 mesh. Electrons that spread over more than a quarter of the atoms are the band's, and give no value. Atoms' shares and charges, lengths and harmonic wavenumbers are r²SCAN's. A free energy adds the ideal gas and three modes for each atom that comes or goes, and no other change in the film's vibrations or edges. To see whether the glass itself had relaxed, each full shell's form was undone, with any missing O put back in the best of up to 25 holes. A form one hop away wasn't, and may include such a gain. It's the end of one of the lowest few hops, and others may end lower. In, Ga and Zn count as bonded to O within 2.65, 2.35 and 2.5 Å, and to H within 2.45, 2.2 and 2.25. A bond to O is broken or made if it passes that by 0.15 Å on both sides. Coordinates are in Å from the O, the vacant site, the H or the middle of two H.", "film's_making": "The film is modelled by 7 cubic, periodic and stoichiometric cells of 174 atoms, with no surface and no hydrogen of their own. A learned potential cooled each from a melt, at 10 K/ps from 1,900 to 700 K, at no pressure. 1 more of this film's cells was dropped for beginning to crystallise. r²SCAN relaxed the cells to zero pressure, though a cube keeps a shear stress of about 1 GPa, and aged them: it put a vacancy (neutral, and +2) or a proton at each O, or a hydride beside each metal atom, relaxed, undid that and relaxed again, and kept any form that was over 0.04 eV lower with no O–O or metal–metal bond. A wider search can still find lower ones. A sputtered or ALD film isn't made so, and its structure may differ.", "known_errors": "At 34 sites r²SCAN's search was repeated with twice the effort and another seed. Of their 60 forms, 49 kept their energy within 0.05 eV. Seven came out lower, by up to 0.4 eV (about 30% of r²SCAN's gap), and four higher, by up to 0.75. Forms in five compositions were relaxed again in cells eight times as large, in r²SCAN at the lower cutoff and with no new search. Some bare vacancies then gave their electrons to the band, and fell by 0.4 to 1.5 eV (30% of r²SCAN's gap or more), so the small cell can hold forms that a film wouldn't. They were all three neutral ones whose filled level lay within 0.3 eV of the conduction edge, three of 13 from there to 0.7, and seven of nine at +1 within 0.6, but none of 13 deeper forms. With electrons kept at the defect, 39 levels moved by 0.05 eV (root mean square; 4% of that gap), and 81 formation energies by 0.06, but 20 others, in which more than five atoms move over 0.5 Å, by 0.18 (15%). At the same structures, 16 r²SCAN levels differed in VASP by 0.04 eV, and 40 formation energies by 0.07 (root mean squares; 3 and 5% of the gap). From each method's conduction edge, 29 levels lay on average 0.57 eV higher in r²SCAN than in the RPA with G₀W₀'s edge, and 0.40 higher in HSE06 (19 and 14% of G₀W₀'s gap). DD-PBE0's and HISS's differed from the RPA's by 2 and 5% of it (root mean squares), though their gaps are 17% wider. Where the ionised vacancy barely stays at its site, how far it settles depends on the search. ", "lab_check": "We found no measured thermodynamic level or formation energy of this defect in an amorphous film, so those and their trends with composition are unchecked. In crystalline ZnO, each method makes the vacancy deep, with no stable +1 charge, as is observed. Its filled level's depth there was 32% (1.0 eV) less than its absorption peak's energy in HSE06, which misses our bar of 0.8 eV, and 9 to 11% less in DD-PBE0 and HISS. With no bar set, 53 neutral vacancies' filled levels in amorphous InGaZnO₄ were compared with the mean optical depths of states in two sorts of transistor, which were put down to vacancies only by comparison with DFT. On average HSE06's were 17 and 31% too shallow, DD-PBE0's 36 and 13% too deep, and HISS's within 15%. HSE06's gap of amorphous InGaZnO₄ is 21% under measured ones, and DD-PBE0's and HISS's are 8 to 9% over.", "cell": {"atoms": "In48 Ga12 Zn12 O102", "side_Å": 13.23, "film's_density_g/cm³": 6.37}, "site": "cell 2, site 130 (In3Zn), an O that was chosen at random, apart from its cell's others", "that_O_in_the_perfect_film": {"its_metals_(and_how_many_O_each_has)": "In at 2.14 Å (6 O), In at 2.14 Å (6 O), Zn at 2.16 Å (5 O), In at 2.19 Å (6 O)", "Bader_charge_e": -1.29, "electron's_potential_energy_over_the_mean_at_O_eV": 0.1, "atoms_within_3.5_Å_xyz": "O 0.00 0.00 0.00; In -1.37 -1.62 -0.29; In 1.51 0.44 -1.46; Zn 1.21 -1.17 1.35; In -1.49 1.34 0.87; O 2.65 -0.07 0.31; O -0.64 -2.12 1.83; O -2.89 -0.15 0.15; O -1.76 -1.01 -2.29; O -1.79 2.20 -1.39; O 0.92 -0.30 3.04; O -0.13 2.66 1.76; O 1.95 -1.62 -2.27; O 2.43 2.32 -0.60; O -0.28 -3.28 -0.99"}, "cell's_gap_eV": {"r²SCAN": 1.15, "HSE06": 2.21, "DD-PBE0": 2.96, "HISS": 3.09, "HSE06, relaxed": 2.27}, "calculated_static_permittivity_in_the_correction": 14.0, "charges": [{"charge": "+2", "starting_structures": "30, of which 7 went to another place or bonding", "film's_change": {"furthest_move": "Ga by 0.79 Å", "move_over_0.5_Å": "1 Ga, 2 O and 2 Zn", "bonds_broken": "1 Ga–O and 1 Zn–O", "bonds_made": "1 Ga–O and 1 Zn–O"}, "atoms_within_3.5_Å_xyz": "In -1.40 -1.75 -0.22; O 2.33 -0.12 0.35; In -1.61 1.53 0.81; In 1.75 0.39 -1.63; O 0.21 2.17 1.34; Zn 1.44 -1.53 1.69; O -2.73 -0.17 0.26; O -0.57 -2.09 1.77; O -1.61 -0.98 -2.16; O -1.53 2.05 -1.38; O 0.92 -0.37 3.14; O -0.24 -3.33 -0.92; O 2.01 -1.66 -2.32", "formation_energy_eV": {"r²SCAN": 2.89, "HSE06": 2.95, "DD-PBE0": 3.63, "HISS": 3.93, "HSE06, relaxed": 3.03}, "of_which_the_images'_correction_in_r²SCAN_eV": 0.33, "a_lower_form_one_hop_away": {"hop": "the vacancy moves", "barrier_in_r²SCAN_eV": 0.24, "formation_energy_eV": {"r²SCAN": 1.57, "HSE06": 1.71, "DD-PBE0": 2.39, "HISS": 2.72, "HSE06, relaxed": 1.72}}}, {"charge": "+1", "starting_structures": "8, of which 8 gave electrons to the conduction band", "no_form": "r²SCAN found none here, and the hybrids weren't tried."}, {"charge": "0", "starting_structures": "74, of which 50 gave electrons to the conduction band and 7 went to another place or bonding", "trapped_electrons": {"of_the_highest_filled_level": "In with 5 O has 18% (and gains 0.55 e), In with 5 O has 10% (and gains 0.31 e), In with 5 O has 5% (and gains 0.17 e)", "closest_of_those_metals": "In–In at 3.27 Å, against 3.18 in the perfect film"}, "film's_change": {"furthest_move": "O by 0.87 Å", "move_over_0.5_Å": "1 O and 1 Zn", "bonds_broken": "1 In–O, 1 Ga–O and 1 Zn–O", "bonds_made": "2 In–O and 1 Zn–O"}, "atoms_within_3.5_Å_xyz": "In -1.19 -1.52 -0.24; In 1.32 0.38 -1.41; In -1.60 1.48 0.99; O 2.51 -0.01 0.49; Zn 1.48 -1.35 1.79; O -2.76 -0.09 0.19; O -0.47 -2.01 1.86; O -1.70 -0.98 -2.26; O 0.85 -0.02 3.05; O -1.81 2.26 -1.41; O -0.30 2.87 1.69; O 2.28 2.37 -0.62; O -0.23 -3.24 -0.96; O 1.98 -1.67 -2.28", "trapped_electrons'_Kohn–Sham_level_eV": {"r²SCAN": -0.03, "HSE06": -0.35, "DD-PBE0": -0.99, "HISS": -0.62, "HSE06, relaxed": -0.66}, "formation_energy_eV": {"r²SCAN": 3.7, "HSE06": 3.66, "DD-PBE0": 3.72, "HISS": 4.35, "HSE06, relaxed": 3.64}}], "level_(+2/0)_from_the_conduction_edge_eV": {"r²SCAN": 0.41, "HSE06": 0.35, "DD-PBE0": 0.05, "HISS": 0.21, "HSE06, relaxed": 0.3}, "that_level_with_the_lower_forms_one_hop_away_eV": {"r²SCAN": 1.07, "HSE06": 0.97, "DD-PBE0": 0.67, "HISS": 0.81, "HSE06, relaxed": 0.96}, "stable_charge_at_the_conduction_edge,_before_any_hop": {"r²SCAN": "+2", "HSE06": "+2", "DD-PBE0": "+2", "HISS": "+2", "HSE06, relaxed": "+2"}, "those_methods_agree_on_it": true, "notes": ["At charge +2, the film doesn't go back once the defect is undone, but in r²SCAN stays 0.10 eV over where it began.", "At charge 0, in r²SCAN, the highest filled level lies over the conduction edge or within 0.3 eV of it, so in a larger cell the band may take its electrons.", "At charge 0, r²SCAN's search found a way under 0.2 eV high on which it gives electrons to the conduction band.", "At charge 0, the first starts gave no form, so further ones moved metals or an O by 1 to 3 Å, and how fast this one arises is unknown.", "At charge 0, a start in which the vacancy went to another site lay 1.1 eV lower in the search."], "note_on_the_runs": "A run of rough relaxations has up to four, with the time of all and the steps of the longest.", "run_times": ["rough r²SCAN relaxations of a search, in our DFT code, 24 runs (173 to 174 atoms): 57 to 627 s each on 8 vCPUs (AMD EPYC).", "relaxations with a learned potential, and not DFT, 2 runs (173 atoms): 6 to 7 s each on one shared H100.", "rough r²SCAN relaxations of a search, in our DFT code, 35 runs (173 to 174 atoms): 101 to 2,456 s each on 4 vCPUs (AMD EPYC, Intel Xeon).", "r²SCAN relaxation and single point, in our DFT code, 4 runs (173 to 174 atoms): 203 to 409 s each on 8 vCPUs (AMD EPYC, Intel Xeon).", "single points in HSE06, DD-PBE0, HISS, with the search for lower states, in our DFT code, 2 runs (173 to 174 atoms): 53 to 58 s each on one H200.", "HSE06 relaxation and single point, in our DFT code, 2 runs (173 to 174 atoms): 22 to 27 s each on one H200.", "single points in HSE06, DD-PBE0, HISS, with the search for lower states, in our DFT code (173 atoms): 68 s on one H100.", "HSE06 relaxation and single point, in our DFT code (173 atoms): 27 s on one H100.", "the molecule O₂ in each method, in our DFT code (2 atoms): 58 s on one H200.", "r²SCAN force constants by finite differences, in our DFT code (174 atoms): 252 s on 8 vCPUs (AMD EPYC).", "single points in r²SCAN, HSE06, DD-PBE0, HISS, with the search for lower states, in our DFT code (174 atoms): 131 s on one H200.", "single points in HSE06, with the search for lower states, in our DFT code (174 atoms): 41 s on one H200."]}